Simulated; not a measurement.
{"formula": "GeO", "space_group": "Pmn2_1", "property": "dielectric response", "method": {"name": "r²SCAN perturbation theory for the field, and r²SCAN+rVV10 finite displacements for the vibrations, at 0 K", "program": "dft", "known_error": "In our tests against measurements, in r²SCAN, electronic permittivities of main-group and closed-shell compounds were typically 4% too high (65 crystals), and static ones under 20 were 4% off (85, mostly measured at room temperature)."}, "notes": ["In our tests on crystals that have gaps under 1.5 eV and no Pb or Bi, the electronic permittivity was up to 40% off.", "The indices and the reflectance, at normal incidence, hold well below the gap and above the vibrations, and the polarisability is by Clausius and Mossotti's relation. A single permittivity is a mean over directions, and the single index and the reflectance follow from the mean electronic permittivity. The principal indices are listed lowest first, and the birefringence is their spread.", "Tensors have x along a and y in the plane of a and b, and a Born tensor is that of the atom at its site's listed position, with a row for each direction of the field.", "The listed frequencies are harmonic, at Γ and transverse, with each degenerate set given once. Stability away from Γ wasn't calculated.", "The static permittivity is for a cell that keeps its shape, so it leaves out any part from a piezoelectric strain.", "The remaining notes are on the crystal's structure and ground state.", "The gap in r²SCAN+rVV10 is typically 20 to 30% too narrow, by our tests."], "caution": "The crystal's structure or ground state is in some doubt; see the notes after the results.", "structure": {"cell": {"a": 2.962, "b": 4.49, "c": 4.608}, "sites": [["Ge", "2a", 0, 0.2353, 0], ["O", "2a", 0, 0.988, 0.3402]], "relaxed_in": "r²SCAN+rVV10", "starting_structure": "a calculated one from the Alexandria database"}, "values": {"static_permittivity": 11.6, "electronic_permittivity": 6.2, "ionic_permittivity": 5.36, "refractive_index": 2.49, "principal_refractive_indices": [2.32, 2.56, 2.581], "birefringence": 0.261, "reflectance_below_the_gap": 0.182, "electronic_polarisability_Å3_per_formula_unit": 4.64, "static_permittivity_tensor": [[13.3, 0, 0], [0, 8.61, 0], [0, 0, 12.8]], "electronic_permittivity_tensor": [[6.66, 0, 0], [0, 5.38, 0], [0, 0, 6.55]], "born_charges_e": [{"site": "Ge", "mean": 2.54, "tensor": [[2.79, 0, 0], [0, 2.32, -0.31], [0, -0.32, 2.52]]}, {"site": "O", "mean": -2.54, "tensor": [[-2.79, 0, 0], [0, -2.32, 1.08], [0, 1.86, -2.52]]}], "infrared_active_frequencies_cm-1": [109, 233, 296, 363, 380, 488, 617], "permittivity_that_each_adds": [0.11, 0.06, 0.65, 0.52, 2.2, 1.34, 0.49], "other_optical_frequencies_cm-1": [129, 426], "highest_polar_longitudinal_frequency_cm-1": 705}, "measured": ["Measured on GeO (amorphous): refractive index 1.78."], "ground_state": {"method": "r²SCAN+rVV10", "program": "dft", "energy_above_hull_meV_per_atom": 212, "magnetic_order": "none"}, "notes_on_the_results": {"notes": ["Light that passes straight through the layers has indices of 2.560 and 2.581, which differ by 0.021.", "For a field straight across the layers the static permittivity is 8.61. Of the 5.36 that the ions add to the mean permittivity, 2.20 comes from the vibration at 380 cm⁻¹ (kinetic energy 82% O and 18% Ge), 1.34 from that at 488 cm⁻¹ (84% O and 16% Ge) and 0.65 from that at 296 cm⁻¹ (78% Ge and 22% O). The lowest vibration that adds 0.1 or more is at 109 cm⁻¹ (76% O and 24% Ge), and adds 0.11. The polar vibrations' mean frequency, weighted by what each adds and taken over inverse squares, is 351 cm⁻¹.", "The lowest optical vibration's kinetic energy is 76% O and 24% Ge, and the highest one's 94% O.", "The remaining notes are on the crystal's structure and ground state.", "Another structure of this formula, one built by analogy with a form of PbO, in space group Pca2_1, lies 42 meV per atom below the crystal."]}, "run_times": {"this_property": ["r²SCAN+rVV10 finite-difference Γ-point phonons with their ground state (4 atoms, 240 k-points): 15 s on 16 vCPUs (Intel Xeon).", "r²SCAN DFPT permittivity and Born charges with their ground state (4 atoms, 240 k-points, further k-points of its own for the field's response): 29 s on 4 vCPUs (AMD EPYC).", "Together these used 5.9 vCPU-minutes."]}}